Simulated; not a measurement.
{"formula": "C12H34N2Nd2O26P4", "space_group": "P-1", "property": "electric field gradients and quadrupole couplings", "method": {"name": "r²SCAN+rVV10", "program": "our DFT code", "known_error": "In our tests on 74 crystals, 83 quadrupole couplings of various elements lay typically 10% from the measured ones, and within 25% four times in five, though small ones can be far off."}, "notes": ["The gradients are for atoms at rest. Vzz is the tensor's principal value of largest size. A coupling is the size of eQVzz/h, for the isotope's tabulated quadrupole moment Q (Stone, IAEA, INDC(NDS)-0833, 2021). A site's number counts its element's sites in the structure's order.", "Our tests had no ²H, and no ¹⁴N in a molecule. Where water or a CH₃, NH₃ or NH₄ group turns, a measured coupling is an average, and can be far smaller.", "Any hyperfine field from the 4f moments of Nd is left out.", "The remaining notes are on the crystal's structure and ground state.", "Nd is calculated as trivalent, with its 4f electrons held in the core, so their moment and levels are left out. Its PAW file is pslibrary's, regenerated with an added f projector that was set by agreement with VASP.", "The gap in r²SCAN+rVV10 is usually too narrow, but the 4f levels that are left out, above all Pr's and Tb's, can really lie inside a wide gap, and make the real one narrower still."], "caution": "Some of these results are doubtful; see the notes after them.", "values": {"sites": {"N": {"Vzz_1e21_V_per_m2": -3.28, "asymmetry": 0.31, "Vzz_axis": "towards a neighbouring H", "isotope": "14N", "quadrupole_coupling_size_MHz": 1.62, "highest_NQR_line_MHz": 1.34}, "H1": {"Vzz_1e21_V_per_m2": 2.63, "asymmetry": 0.09, "isotope": "2H", "quadrupole_coupling_size_MHz": 0.182, "highest_NQR_line_MHz": 0.141}, "H2": {"Vzz_1e21_V_per_m2": 2.6, "asymmetry": 0.11, "isotope": "2H", "quadrupole_coupling_size_MHz": 0.18, "highest_NQR_line_MHz": 0.14}, "H3": {"Vzz_1e21_V_per_m2": 2.66, "asymmetry": 0.09, "isotope": "2H", "quadrupole_coupling_size_MHz": 0.184, "highest_NQR_line_MHz": 0.142}, "H4": {"Vzz_1e21_V_per_m2": 2.17, "asymmetry": 0.02, "isotope": "2H", "quadrupole_coupling_size_MHz": 0.15, "highest_NQR_line_MHz": 0.113}, "H5": {"Vzz_1e21_V_per_m2": 2.04, "asymmetry": 0.09, "isotope": "2H", "quadrupole_coupling_size_MHz": 0.141, "highest_NQR_line_MHz": 0.109}, "H6": {"Vzz_1e21_V_per_m2": 3.5, "asymmetry": 0.1, "isotope": "2H", "quadrupole_coupling_size_MHz": 0.242, "highest_NQR_line_MHz": 0.188}, "H7": {"Vzz_1e21_V_per_m2": 2.71, "asymmetry": 0.11, "isotope": "2H", "quadrupole_coupling_size_MHz": 0.187, "highest_NQR_line_MHz": 0.145}, "H8": {"Vzz_1e21_V_per_m2": 2.72, "asymmetry": 0.05, "isotope": "2H", "quadrupole_coupling_size_MHz": 0.188, "highest_NQR_line_MHz": 0.143}, "H9": {"Vzz_1e21_V_per_m2": 2.88, "asymmetry": 0.13, "isotope": "2H", "quadrupole_coupling_size_MHz": 0.199, "highest_NQR_line_MHz": 0.156}, "H10": {"Vzz_1e21_V_per_m2": 3.46, "asymmetry": 0.12, "isotope": "2H", "quadrupole_coupling_size_MHz": 0.239, "highest_NQR_line_MHz": 0.186}, "H11": {"Vzz_1e21_V_per_m2": 2.72, "asymmetry": 0.05, "isotope": "2H", "quadrupole_coupling_size_MHz": 0.188, "highest_NQR_line_MHz": 0.143}, "H12": {"Vzz_1e21_V_per_m2": 3.71, "asymmetry": 0.11, "isotope": "2H", "quadrupole_coupling_size_MHz": 0.257, "highest_NQR_line_MHz": 0.199}, "H13": {"Vzz_1e21_V_per_m2": 3.1, "asymmetry": 0.15, "isotope": "2H", "quadrupole_coupling_size_MHz": 0.214, "highest_NQR_line_MHz": 0.169}, "H14": {"Vzz_1e21_V_per_m2": 2.68, "asymmetry": 0.1, "isotope": "2H", "quadrupole_coupling_size_MHz": 0.185, "highest_NQR_line_MHz": 0.144}, "H15": {"Vzz_1e21_V_per_m2": 2.42, "asymmetry": 0.11, "isotope": "2H", "quadrupole_coupling_size_MHz": 0.167, "highest_NQR_line_MHz": 0.13}, "H16": {"Vzz_1e21_V_per_m2": 2.69, "asymmetry": 0.09, "isotope": "2H", "quadrupole_coupling_size_MHz": 0.186, "highest_NQR_line_MHz": 0.144}, "H17": {"Vzz_1e21_V_per_m2": 3.35, "asymmetry": 0.11, "isotope": "2H", "quadrupole_coupling_size_MHz": 0.231, "highest_NQR_line_MHz": 0.18}, "Nd": {"Vzz_1e21_V_per_m2": null}, "C1": {"Vzz_1e21_V_per_m2": 3.76, "asymmetry": 0.26}, "C2": {"Vzz_1e21_V_per_m2": 3.74, "asymmetry": 0.28}, "C3": {"Vzz_1e21_V_per_m2": 3.83, "asymmetry": 0.07}, "C4": {"Vzz_1e21_V_per_m2": 4.11, "asymmetry": 0.09}, "C5": {"Vzz_1e21_V_per_m2": 3.87, "asymmetry": 0.18}, "C6": {"Vzz_1e21_V_per_m2": -0.84, "asymmetry": 0.91}, "P1": {"Vzz_1e21_V_per_m2": 2.93, "asymmetry": 0.79}, "P2": {"Vzz_1e21_V_per_m2": 2.39, "asymmetry": 0.88}, "O1": {"Vzz_1e21_V_per_m2": -12.5, "asymmetry": 0.42, "isotope": "17O", "quadrupole_coupling_size_MHz": 7.73, "highest_NQR_line_MHz": 2.24}, "O2": {"Vzz_1e21_V_per_m2": -11.2, "asymmetry": 0.67, "isotope": "17O", "quadrupole_coupling_size_MHz": 6.92, "highest_NQR_line_MHz": 1.93}, "O3": {"Vzz_1e21_V_per_m2": -12.8, "asymmetry": 0.35, "isotope": "17O", "quadrupole_coupling_size_MHz": 7.95, "highest_NQR_line_MHz": 2.33}, "O4": {"Vzz_1e21_V_per_m2": 7.65, "asymmetry": 0.27, "isotope": "17O", "quadrupole_coupling_size_MHz": 4.73, "highest_NQR_line_MHz": 1.4}, "O5": {"Vzz_1e21_V_per_m2": 7.85, "asymmetry": 0.05, "isotope": "17O", "quadrupole_coupling_size_MHz": 4.86, "highest_NQR_line_MHz": 1.46}, "O6": {"Vzz_1e21_V_per_m2": -10.9, "asymmetry": 0.76, "isotope": "17O", "quadrupole_coupling_size_MHz": 6.74, "highest_NQR_line_MHz": 1.86}, "O7": {"Vzz_1e21_V_per_m2": 7.9, "asymmetry": 0.07, "isotope": "17O", "quadrupole_coupling_size_MHz": 4.89, "highest_NQR_line_MHz": 1.47}, "O8": {"Vzz_1e21_V_per_m2": 11.2, "asymmetry": 0.72, "isotope": "17O", "quadrupole_coupling_size_MHz": 6.95, "highest_NQR_line_MHz": 1.92}, "O9": {"Vzz_1e21_V_per_m2": -12.8, "asymmetry": 0.83, "isotope": "17O", "quadrupole_coupling_size_MHz": 7.92, "highest_NQR_line_MHz": 2.15}, "O10": {"Vzz_1e21_V_per_m2": -13.9, "asymmetry": 0.77, "isotope": "17O", "quadrupole_coupling_size_MHz": 8.62, "highest_NQR_line_MHz": 2.37}, "O11": {"Vzz_1e21_V_per_m2": 11.3, "asymmetry": 0.63, "isotope": "17O", "quadrupole_coupling_size_MHz": 7.02, "highest_NQR_line_MHz": 1.97}, "O12": {"Vzz_1e21_V_per_m2": 7.96, "asymmetry": 0.18, "isotope": "17O", "quadrupole_coupling_size_MHz": 4.93, "highest_NQR_line_MHz": 1.47}, "O13": {"Vzz_1e21_V_per_m2": -11.5, "asymmetry": 0.88, "isotope": "17O", "quadrupole_coupling_size_MHz": 7.14, "highest_NQR_line_MHz": 1.93}}}, "structure": {"cell": {"a": 9.352, "b": 9.659, "c": 9.68, "alpha": 106.56, "beta": 98.91, "gamma": 110.54}, "sites": [["N", "2i", 0.2413, 0.3333, 0.1877], ["H", "2i", 0.0476, 0.1125, 0.1208], ["H", "2i", 0.1122, 0.2387, 0.9605], ["H", "2i", 0.1586, 0.1879, 0.3088], ["H", "2i", 0.1724, 0.3901, 0.2318], ["H", "2i", 0.2571, 0.9034, 0.9126], ["H", "2i", 0.2366, 0.6641, 0.8197], ["H", "2i", 0.3186, 0.2914, -0.0088], ["H", "2i", 0.3264, 0.4717, 0.4869], ["H", "2i", 0.3514, 0.0678, 0.6635], ["H", "2i", 0.383, 0.7961, 0.8008], ["H", "2i", 0.3994, 0.3233, 0.4548], ["H", "2i", 0.4348, 0.8246, 0.5608], ["H", "2i", 0.441, 0.8263, 0.399], ["H", "2i", 0.4373, 0.5519, 0.2862], ["H", "2i", 0.4757, 0.724, 0.1304], ["H", "2i", 0.486, 0.386, 0.2414], ["H", "2i", 0.4942, 0.0399, 0.7472], ["Nd", "2i", 0.0901, 0.7267, 0.316], ["C", "2i", 0.0313, 0.4436, 0.4529], ["C", "2i", 0.0831, 0.0414, 0.5586], ["C", "2i", 0.1692, 0.1713, 0.1951], ["C", "2i", 0.2302, 0.3284, 0.0304], ["C", "2i", 0.4074, 0.4334, 0.2895], ["C", "2i", 0.4184, 0.4394, 0.4488], ["P", "2i", 0.2486, 0.5174, 0.0138], ["P", "2i", 0.2641, 0.0349, 0.148], ["O", "2i", 0.0304, 0.3285, 0.4873], ["O", "2i", 0.0807, 0.4796, 0.3489], ["O", "2i", 0.1069, 0.1544, 0.6738], ["O", "2i", 0.1606, 0.4767, 0.853], ["O", "2i", 0.1591, 0.8913, 0.1738], ["O", "2i", 0.183, 0.9861, 0.5262], ["O", "2i", 0.1896, 0.5948, 0.1358], ["O", "2i", 0.246, 1.0018, 0.9767], ["O", "2i", 0.2718, 0.7641, 0.8021], ["O", "2i", 0.369, 0.7909, 0.4588], ["O", "2i", 0.4291, 0.6229, 0.0385], ["O", "2i", 0.4372, 0.1087, 0.2396], ["O", "2i", 0.4638, 0.1214, 0.7271]], "relaxed_in": "r²SCAN+rVV10", "starting_structure": "a measured one from the Crystallography Open Database"}, "ground_state": {"method": "r²SCAN+rVV10", "program": "our DFT code", "energy_above_hull_meV_per_atom": 138, "magnetic_order_without_4f_moments": "none"}, "notes_on_the_results": {"notes": ["In 10²¹ V/m², Vzz comes out as +10.7 (asymmetry 0.63) at Nd. That isn't given as a value, since the 4f electrons are frozen as a round shell, which leaves out their own gradient.", "By Löwdin's projections, N's p orbital along the axis of Vzz holds 1.38 electrons, and the two across it 1.21 each on average. These counts move charge from anions to cations, so they compare only between sites with like neighbours, and to about 0.03 electron. In our tests an imbalance of under 0.2 electron followed the gradient poorly.", "Where the asymmetry is near 1, Vzz's sign and axis say little."]}, "run_times": {"this_property": ["Our DFT code, r²SCAN+rVV10 single point with electric field gradients (80 atoms, 4×4×4 k-mesh): 58 s on 16 vCPUs (AMD EPYC).", "Our DFT code, r²SCAN+rVV10 single point (80 atoms, 4×4×4 k-mesh): 83 s on 16 vCPUs (AMD EPYC).", "Together these used 38 vCPU-minutes."]}}